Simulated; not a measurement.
{"series": "added HX (2.4 per nm², or 1/2 for each (1×1) cell of the unreconstructed face), on Si(110), with one H on each top Si atom", "what_changes": "the halogen X", "about": "These values are gathered from the members' own records, and the series may have further members that aren't given here. A pair of members is compared in the methods that have both. The methods disagree on it if two put it in opposite orders, each by more than any stated margin, and it's otherwise too close to tell if one is within that margin. Signs are counted likewise. A percentage is null where the mean size is within the margin. Agreement between methods doesn't show that they're right.", "quantities": [{"quantity": "the mean energy of HX(g) → HX(surface, split or whole), in eV", "methods_and_checks": ["r²SCAN+rVV10, on the lowest structures that a search on learned potentials and DFT's relaxations found. A mean or a change counts from the starting surface. RPBE, rev-vdW-DF2 and HSE06 are single points on the r²SCAN+rVV10 structures and lattice, and of those only rev-vdW-DF2 has dispersion. The cell keeps the untreated lattice, so a modified layer can be strained. Energies have no zero-point, thermal or spin–orbit terms, and none is a barrier. Against measurements, r²SCAN+rVV10 overbound atoms on metals by a mean 12% of their bonds (28% for halogens), where RPBE erred by 5%, and its shifts of levels were off by 38%. Both missed our marks. No binding energy was checked on a semiconductor."], "members": [{"member": "F", "note": "Back bonds broken in the cell: 3. Added atoms that lie beneath a neighbour: 0. Atoms other than H, N, O, S and halogens that lie over 1.2 Å from the starting places that they best match: 2 Si (up to 4.0 Å; 1 lifted by over 1.5 Å, and at most 2.3). Still whole: 0 of the 3 HF.", "r²SCAN+rVV10": -1.04, "RPBE": -0.67, "rev-vdW-DF2": -0.93, "HSE06": -0.83}, {"member": "Cl", "note": "Back bonds broken in the cell: 3. Added atoms that lie beneath a neighbour: 0. Atoms other than H, N, O, S and halogens that lie over 1.2 Å from the starting places that they best match: 2 Si (up to 4.9 Å; 2 lifted by over 1.5 Å, and at most 3.7). Still whole: 0 of the 3 HCl.", "r²SCAN+rVV10": -0.69, "RPBE": -0.39, "rev-vdW-DF2": -0.65, "HSE06": -0.52}], "agreement": {"margin": 0.03, "all methods": {"on_each_member's_sign": {"agree": 2, "disagree": 0}, "on_each_pair's_order": {"agree": 1, "disagree": 0}}, "RPBE against r²SCAN+rVV10": {"on_each_member's_sign": {"agree": 2, "disagree": 0}, "on_each_pair's_order": {"agree": 1, "disagree": 0}, "mean_difference": 0.335, "mean_absolute_difference_as_percent_of_the_mean_size": 38.7, "mean_absolute_difference_in_changes_between_members_as_percent_of_their_mean_size": 20.0}, "rev-vdW-DF2 against r²SCAN+rVV10": {"on_each_member's_sign": {"agree": 2, "disagree": 0}, "on_each_pair's_order": {"agree": 1, "disagree": 0}, "mean_difference": 0.075, "mean_absolute_difference_as_percent_of_the_mean_size": 8.7, "mean_absolute_difference_in_changes_between_members_as_percent_of_their_mean_size": 20.0}, "HSE06 against r²SCAN+rVV10": {"on_each_member's_sign": {"agree": 2, "disagree": 0}, "on_each_pair's_order": {"agree": 1, "disagree": 0}, "mean_difference": 0.19, "mean_absolute_difference_as_percent_of_the_mean_size": 22.0, "mean_absolute_difference_in_changes_between_members_as_percent_of_their_mean_size": 11.4}}}, {"quantity": "the rise of the vacuum level over the slab's inside, in eV", "methods_and_checks": ["r²SCAN+rVV10, on the lowest structures that a search on learned potentials and DFT's relaxations found. A mean or a change counts from the starting surface. RPBE, rev-vdW-DF2 and HSE06 are single points on the r²SCAN+rVV10 structures and lattice, and of those only rev-vdW-DF2 has dispersion. The cell keeps the untreated lattice, so a modified layer can be strained. Energies have no zero-point, thermal or spin–orbit terms, and none is a barrier. Against measurements, r²SCAN+rVV10 overbound atoms on metals by a mean 12% of their bonds (28% for halogens), where RPBE erred by 5%, and its shifts of levels were off by 38%. Both missed our marks. No binding energy was checked on a semiconductor. A rebuilt layer's shift of levels depends on the structure that its search ended in, which all the methods share. In 76 such layers a second search moved it by a mean 22% (0.24 eV) in r²SCAN+rVV10, and by up to 2 eV, with a change of sign. It moved 78 plain overlayers' shifts by a mean 4%, and seven of those by 0.05 to 0.5 eV."], "members": [{"member": "F", "r²SCAN+rVV10": 0.48, "RPBE": 0.46, "rev-vdW-DF2": 0.47, "HSE06": 0.51}, {"member": "Cl", "r²SCAN+rVV10": 0.33, "RPBE": 0.33, "rev-vdW-DF2": 0.32, "HSE06": 0.35}], "agreement": {"margin": 0.03, "all methods": {"on_each_member's_sign": {"agree": 2, "disagree": 0}, "on_each_pair's_order": {"agree": 1, "disagree": 0}}, "RPBE against r²SCAN+rVV10": {"on_each_member's_sign": {"agree": 2, "disagree": 0}, "on_each_pair's_order": {"agree": 1, "disagree": 0}, "mean_difference": -0.01, "mean_absolute_difference_as_percent_of_the_mean_size": 2.5, "mean_absolute_difference_in_changes_between_members_as_percent_of_their_mean_size": 13.3}, "rev-vdW-DF2 against r²SCAN+rVV10": {"on_each_member's_sign": {"agree": 2, "disagree": 0}, "on_each_pair's_order": {"agree": 1, "disagree": 0}, "mean_difference": -0.01, "mean_absolute_difference_as_percent_of_the_mean_size": 2.5, "mean_absolute_difference_in_changes_between_members_as_percent_of_their_mean_size": 0.0}, "HSE06 against r²SCAN+rVV10": {"on_each_member's_sign": {"agree": 2, "disagree": 0}, "on_each_pair's_order": {"agree": 1, "disagree": 0}, "mean_difference": 0.025, "mean_absolute_difference_as_percent_of_the_mean_size": 6.2, "mean_absolute_difference_in_changes_between_members_as_percent_of_their_mean_size": 6.7}}}, {"quantity": "the energy to take off SiX₂(g), in eV", "methods_and_checks": ["r²SCAN+rVV10. Each value is one local removal from the lowest structure that a search found, with ligands from within 5 Å. What stays behind was only relaxed, so a value is an upper bound, and can jump by several eV between members with the atom that was within reach and how well its hole heals. All the methods share those structures, so their agreement doesn't make such a jump a trend in etching. None has been checked against a measurement. RPBE, rev-vdW-DF2 and HSE06 are single points on the r²SCAN+rVV10 structures and lattice, and of those only rev-vdW-DF2 has dispersion. The cell keeps the untreated lattice, so a modified layer can be strained. Energies have no zero-point, thermal or spin–orbit terms, and none is a barrier."], "members": [{"member": "F", "note": "Bonds cut: 1 Si–Si and 1 Si–F. It had 2 of its 2 ligands already.", "r²SCAN+rVV10": 2.03, "RPBE": 1.27, "rev-vdW-DF2": 1.63, "HSE06": 1.71}, {"member": "Cl", "note": "Bonds cut: 1 Si–Si and 1 Si–H. It had 2 of its 2 ligands already.", "r²SCAN+rVV10": 1.88, "RPBE": 1.16, "rev-vdW-DF2": 1.57, "HSE06": 1.55}], "agreement": {"margin": 0.03, "all methods": {"on_each_member's_sign": {"agree": 2, "disagree": 0}, "on_each_pair's_order": {"agree": 1, "disagree": 0}}, "RPBE against r²SCAN+rVV10": {"on_each_member's_sign": {"agree": 2, "disagree": 0}, "on_each_pair's_order": {"agree": 1, "disagree": 0}, "mean_difference": -0.74, "mean_absolute_difference_as_percent_of_the_mean_size": 37.9, "mean_absolute_difference_in_changes_between_members_as_percent_of_their_mean_size": 26.7}, "rev-vdW-DF2 against r²SCAN+rVV10": {"on_each_member's_sign": {"agree": 2, "disagree": 0}, "on_each_pair's_order": {"agree": 1, "disagree": 0}, "mean_difference": -0.355, "mean_absolute_difference_as_percent_of_the_mean_size": 18.2, "mean_absolute_difference_in_changes_between_members_as_percent_of_their_mean_size": 60.0}, "HSE06 against r²SCAN+rVV10": {"on_each_member's_sign": {"agree": 2, "disagree": 0}, "on_each_pair's_order": {"agree": 1, "disagree": 0}, "mean_difference": -0.325, "mean_absolute_difference_as_percent_of_the_mean_size": 16.6, "mean_absolute_difference_in_changes_between_members_as_percent_of_their_mean_size": 6.7}}}]}